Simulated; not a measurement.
{"material": "amorphous Si₈₃B₁₇ oxynitride with 26% N", "nominal_atomic_percent": {"B": 6.31, "N": 16.35, "O": 46.54, "Si": 30.8}, "how_its_cells_were_made": "The learned potential PET-MAD-S 1.6 cooled 6 melts of about 99 atoms (starting temperature 4000 to 4500 K) at 110 to 120 K/ps, with its pressure corrected to DFT's, to 45% of their starting temperature, and then to 300 K in a few ps. VASP, in r²SCAN+rVV10 without spin, then relaxed each glass's atoms and volume at 0 K. Springs kept the hot anions from pairing. So fast a quench leaves more disorder than a real glass has, and the composition may really crystallise or unmix.", "caution": "Some of these results are doubtful; see the notes after them.", "cell": "Number 5 of 6. One cell's values scatter about the glass's.", "atoms_in_the_cell": {"B": 6, "N": 16, "O": 45, "Si": 30}, "structure": {"method": "A learned potential's quench, last relaxed in r²SCAN+rVV10 by our DFT code.", "cubic_cell_side_angstrom": 10.948, "positions_angstrom": {"B": [[9.32, 1.17, 9.87], [9.96, 7.69, 10.27], [9.71, 5.31, 3.87], [0.37, 3.55, 8.54], [10.54, 4.64, 10.33], [9.23, 5.01, 1.43]], "N": [[3.39, 1.31, 7.84], [5.37, 1.08, 9.36], [1.88, 3.91, 2.15], [0.93, 0.46, 8.32], [6.69, 9.35, 4.61], [0.86, 3.12, 4.3], [2.41, 5.96, 4.14], [10.58, 0.86, 5.79], [10.17, 4.45, 0.58], [3.21, 10.07, 8.99], [0.05, 5.87, 3.62], [10.94, 1.29, 2.8], [9.09, 4.58, 2.82], [10.4, 0.87, 10.84], [10.77, 4.82, 8.96], [8.56, 10.49, 2.28]], "O": [[7.52, 7.1, 5.83], [9.69, 9.67, 7.13], [0.89, 2.83, 9.59], [4.23, 4.11, 3.57], [9.17, 6.71, 9.73], [9.19, 5.26, 5.14], [8.15, 7.66, 3.06], [6.62, 4.67, 5.81], [1.96, 8.42, 10.83], [6.2, 0.65, 1.05], [4.83, 3.61, 1.36], [6.7, 3.52, 3.42], [6.09, 5.87, 2.42], [2.48, 1.11, 10.56], [5.53, 8.22, 7.03], [8.99, 2.48, 4.44], [9.53, 1.44, 8.52], [6.54, 0.81, 3.7], [6.26, 7.54, 9.47], [4.54, 8.95, 10.95], [8.18, 2.1, 1.97], [10.14, 7.07, 7.37], [3.72, 7.44, 8.97], [0.3, 9.92, 1.47], [8.01, 0.3, 5.9], [1.05, 8.29, 4.92], [6.92, 9.92, 10.16], [3.98, 4.89, 6.06], [0.22, 3.01, 7.3], [2.53, 10.1, 6.22], [5.46, 3.04, 7.41], [5.46, 5.67, 7.96], [1.17, 8.58, 7.6], [8.37, 5.22, 7.6], [6.71, 8.05, 1.07], [2.95, 1.78, 2.6], [10.5, 7.6, 0.57], [3.07, 7.38, 6.27], [9.46, 9.49, 4.53], [8.02, 1.29, 10.26], [1.47, 7.84, 2.38], [5.55, 0.6, 6.3], [8.29, 5.94, 1.04], [5.06, 7.0, 4.76], [10.31, 8.75, 9.47]], "Si": [[5.06, 1.5, 7.6], [1.99, 8.55, 6.2], [9.44, 10.51, 5.79], [10.2, 0.21, 1.61], [1.38, 2.33, 2.79], [3.49, 3.33, 2.3], [6.61, 0.54, 10.41], [0.95, 1.22, 9.92], [10.77, 1.41, 7.42], [5.2, 7.22, 8.3], [9.58, 5.93, 8.37], [6.16, 7.95, 5.53], [1.32, 4.68, 3.62], [10.54, 8.55, 7.88], [8.19, 9.22, 3.53], [5.58, 4.37, 2.67], [3.69, 0.7, 9.48], [0.85, 8.47, 1.05], [10.54, 1.97, 4.43], [6.59, 0.06, 5.16], [7.3, 0.75, 2.24], [7.93, 5.56, 6.07], [3.66, 6.25, 5.23], [6.1, 8.62, 10.65], [7.31, 6.84, 1.92], [2.43, 10.85, 7.66], [5.36, 4.53, 6.82], [3.28, 8.68, 9.93], [8.25, 3.18, 3.18], [1.18, 7.12, 3.79]]}}, "density": {"method": "The volume that VASP's r²SCAN+rVV10 gave after the learned potential's quench.", "known_error": "It was 4% from the measured density (root mean square) in 45 oxide glasses and dense films.", "g_per_cm3": 2.34}, "thermal_conductivity": {"method": "Calculated by the harmonic theory of Allen and Feldman, in r²SCAN+rVV10 without spin, by our plane-wave PAW DFT code. That relaxed the cell's atoms again at its volume, to 0.003 eV/Å, and found its force constants by perturbation theory, at 500 eV and Γ. They were interpolated to 4×4×4 wavevectors, with the long-ranged forces of the Born charges. A mode's diffusivity sums its couplings to the others by the heat flux, and we gave that sum's delta function a Gaussian's standard deviation of 1.8 meV, which is four spacings of the lower half of the modes. The modes have Bose–Einstein statistics, and the structure is frozen at every temperature. Anharmonicity, the long free paths of sound waves, any electrons' heat and a film's interfaces are left out.", "known_error": "It usually reads low, and it failed its check on films. For about 55 bulk oxide glasses at room temperature, it gave a median 0.8 of the measured value, and 0.65 to 1.1 for eight in ten. About a quarter of those were measured as diffusivities, which we multiplied by our own heat capacities. For 19 oxide and nitride films the median was 0.8 too, but that range was 0.5 to 1.6, and it predicted the changes between one laboratory's films no better than assuming none. In–Zn and In–Ga–Zn oxides read 0.45 to 0.75, and no oxide of Hf or Zr could be checked. Other temperatures are nearly unchecked, and the cold values can be much lower still, as Si₃N₄'s was at 100 K.", "at_300_k_w_per_m_k": 0.944, "along_x_y_and_z_at_300_k_w_per_m_k": [0.978, 0.89, 0.963], "by_temperature_w_per_m_k": {"100 K": 0.426, "150 K": 0.619, "200 K": 0.76, "250 K": 0.864, "300 K": 0.944, "400 K": 1.05, "500 K": 1.12, "600 K": 1.17}}, "dielectric_response": {"method": "Perturbation theory in r²SCAN+rVV10 by our DFT code, on a shifted 2×2×2 mesh, with the ions' part from the harmonic modes at Γ. One soft mode can dominate that part in a cell.", "known_error": "These weren't themselves checked against measurements. In 356 oxide cells both constants were a median 2% above those of a method in VASP, whose static constant erred by about 25% against measured oxides. That one was 1.6 to 1.8 times too high for five of nine films with much La or Zr, and only 0.4 to 0.6 of the four highest measured constants, those of Nb₂O₅, SrTa₂O₆, LaLuO₃ and a bismuth borate.", "electronic_dielectric_constant": 2.53, "static_dielectric_constant": 4.49, "mean_born_charges_e": {"B": 2.06, "N": -1.96, "O": -1.68, "Si": 3.15}}, "notes_on_the_results": {"caution": ["In this cell, as last relaxed in r²SCAN+rVV10 by our DFT code, boron has only two neighbours within 2 Å at 1 of 6 sites. The learned potential's fast quench often leaves such atoms, which a real glass needn't have. In r²SCAN+rVV10, cells with them typically have a harmonic mode at 1,800 to 2,100 cm⁻¹, which cells without them lack."]}, "run_times": ["r²SCAN+rVV10 relaxation, perturbation theory with a field and Allen–Feldman sums in our DFT code (97 atoms): 372 s on 16 vCPUs (AMD EPYC)."]}